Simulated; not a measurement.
{"formula": "Ni2TaIn", "space_group": "Fm-3m", "property": "relaxed structure and formation energy", "method": {"name": "r²SCAN", "program": "dft", "known_error": "On alloys and other crystals with few anions or none in our tests, it missed measured formation enthalpies by 0.05 eV per atom and volumes by 1.5% on average. Its competing phases and elements may have used any of our builds. Put on one zero, their energies agreed within 0.13 meV per atom in nine of ten, but about one magnetic run in fifty ended in another state."}, "notes": ["A learned potential took the relaxation's first steps, and DFT finished it. No distortion of lower symmetry was looked for, except any that an order of spins or orbitals brings, so the crystal may be unstable against one.", "The values with spin–orbit coupling rest on a further run, with no atom moved. All the others leave it out.", "The hull is built from a list of measured and predicted phases of these elements, in the same method. Most of those were relaxed by a learned potential and then loosely by DFT, which in a few left the potential's cell as it was.", "In our tests the cohesive energies of 22 transition metals missed by 0.4 eV per atom on average, and a compound carries its elements' errors in proportion.", "The states at the Fermi level are averaged over about 0.1 eV.", "Our list of phases has no other structure of this formula, so none was compared."], "values": {"formation_energy_eV_per_atom": -0.195, "energy_above_hull_meV_per_atom": 75, "cohesive_energy_eV_per_atom": 5.11, "band_gap_eV": 0.0, "states_at_fermi_level_per_eV_per_atom": 0.5, "unenhanced_sommerfeld_coefficient_mJ_per_K2_per_mol_of_atoms": 1.17, "density_g_per_cm3": 11.94, "volume_Å3_per_atom": 14.36, "magnetic_order": "none", "formation_energy_with_spin_orbit_eV_per_atom": -0.196, "band_gap_with_spin_orbit_eV": 0.0, "states_at_fermi_level_with_spin_orbit_per_eV_per_atom": 0.51, "dimensions_of_bonding": 3, "is_polar": false, "nearest_neighbours_Å": {"Ni–In": 2.65, "Ni–Ta": 2.65}, "neighbours": {"Ni": "4 Ta at 2.65 Å, 4 In at 2.65 Å and 6 Ni at 3.06 Å", "Ta": "8 Ni at 2.65 Å and 6 In at 3.06 Å", "In": "8 Ni at 2.65 Å and 6 Ta at 3.06 Å"}, "lowest_mixture_of_other_formulas": [{"formula": "Ni2In3", "space_group": "P-3m1", "share_of_atoms": 0.417, "formation_energy_eV_per_atom": -0.223, "structure_is_from": "the Materials Project"}, {"formula": "TaNi3", "space_group": "I4/mmm", "share_of_atoms": 0.333, "formation_energy_eV_per_atom": -0.341, "structure_is_from": "the Materials Project"}, {"formula": "Ta2Ni", "space_group": "I4/mcm", "share_of_atoms": 0.25, "formation_energy_eV_per_atom": -0.253, "structure_is_from": "the Materials Project"}], "energy_above_that_mixture_meV_per_atom": 75}, "structure": {"cell": {"a": 6.125}, "sites": [["Ni", "8c", 0.25, 0.25, 0.25], ["Ta", "4a", 0, 0, 0], ["In", "4b", 0.5, 0.5, 0.5]], "relaxed_in": "r²SCAN", "before_relaxation": {"source": "a calculated one from the Alexandria database", "space_group": "Fm-3m", "cell": {"a": 6.185}, "sites": [["Ni", "8c", 0.25, 0.25, 0.25], ["Ta", "4a", 0, 0, 0], ["In", "4b", 0.5, 0.5, 0.5]]}}, "notes_on_the_results": {"notes": ["The formation energy is relative to ferromagnetic fcc Ni, bcc Ta and tetragonal In.", "The relaxed crystal is itself among the listed phases, one built by analogy.", "No lower state came from starting with parallel spins."]}, "run_times": {"relaxation_and_ground_state": ["The learned potential PET-OMat, first guess at the structure, which DFT may not use (4 atoms): 8 s on 4 vCPUs (Intel Xeon).", "r²SCAN single point, 4 runs (4 atoms): from 4 s (8×8×8 k-mesh, light settings) to 6 s (8×8×8 k-mesh, spin-polarised, light settings) on 4 vCPUs (Intel Xeon), summing to 22 s.", "r²SCAN relaxation, 2 runs (4 atoms): 8 s (9×9×9 k-mesh, 5 steps) and 13 s (15×15×15 k-mesh, 4 steps) on 4 vCPUs (Intel Xeon).", "r²SCAN single point with band energies (4 atoms, 9×9×9 k-mesh, bands at 132 k-points): 9 s on 4 vCPUs (Intel Xeon).", "r²SCAN single point with density of states (4 atoms, 13×13×13 k-mesh): 10 s on 4 vCPUs (Intel Xeon).", "r²SCAN+SOC single point with density of states (4 atoms, 13×13×13 k-mesh): 19 s on 16 vCPUs (Intel Xeon).", "Together these used 9.7 vCPU-minutes."]}}